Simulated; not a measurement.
{"formula": "Sc5Rh", "space_group": "C2/m", "property": "surface energy and work function", "of": {"face": "(0 0 1)", "terminations": ["Sc, with Sc at 1.21 Å and Rh at 2.12 Å beneath it as cut", "Sc, with Sc at 1.42 Å and Sc at 2.63 Å beneath it as cut"]}, "method": {"name": "r²SCAN on a slab", "program": "dft", "known_error": "In our r²SCAN tests on four faces of Fe and Ni, work functions were 0.25 to 1.0 eV too low, and Fe's mean surface energy matched measurement; other magnets' are untested."}, "notes": ["The slab was started in the crystal's magnetic order, and no other was tried at the face.", "The surface stress is rough: in our test on one face of a metal, it went from 0.8 to 1.9 N/m with the mesh and the thickness.", "The moments are sizes, for each element's outermost atoms, however deep those lie. Each is within a sphere whose radius is about 0.4 of its atom's shortest bond, so a change in that bond at the face changes the value by that alone.", "The cut breaks 37.3 Sc–Sc (3.16 to 3.43 Å) bonds per nm², for the two new faces together.", "The slab's two sides differ, so its energy and stress are their means, and any pair of numbers is in the order of the terminations.", "The slab is bare and stoichiometric. A learned potential (PET-OMat) chose its cut and starting positions, from which r²SCAN relaxed it, with its middle held. A reconstruction may have been missed, and no other thickness was tried."], "caution": "Some of these results are doubtful; see the notes after them.", "structure": {"cell": {"a": 11.108, "b": 3.377, "c": 7.592, "beta": 111.1}, "sites": [["Sc", "2a", 0, 0, 0], ["Sc", "4i", 0.3304, 0, 0.2005], ["Sc", "4i", 0.3649, 0, 0.629], ["Rh", "2c", 0, 0, 0.5]], "relaxed_in": "r²SCAN", "starting_structure": "a calculated one from the Alexandria database", "slab": {"atoms": 12, "thickness_A": 14.2, "surface_cell": {"a": 3.38, "b": 5.8, "gamma": 106.9}}}, "values": {"mean_surface_energy_J_per_m2": 1.28, "work_function_eV": [3.28, 2.99], "mean_tensile_surface_stress_averaged_over_directions_N_per_m": 0.8, "outer_atoms_move_out_from_slab_middle_A": [{"Sc": -0.2}, {"Sc": -0.1}], "moment_within_spheres_of_topmost_atoms_μB": [{"Sc": 0.25}, {"Sc": 0.47}], "their_moment_within_spheres_in_the_crystal_μB": [{"Sc": 0.29}, {"Sc": 0.43}]}, "ground_state": {"method": "r²SCAN", "program": "dft", "energy_above_hull_meV_per_atom": 58, "magnetic_order": "antiferromagnetic"}, "notes_on_the_results": {"notes": ["Another cut of this face, which the learned potential puts about as low or lower, wasn't calculated to the end or failed a check.", "The remaining notes are on the crystal's structure and ground state.", "DFT often gives a metal weak moments that the real one lacks, so this one's may not be real."]}, "run_times": {"this_property": ["The learned potential PET-OMat, first guess at the structure, which DFT may not use (12 atoms): 8 s on 4 vCPUs (Intel Xeon).", "The learned potential PET-OMat, screening and relaxations of candidate slabs, 3 runs (at most 96 atoms): from 42 s (1 face) to 3.9 min (14 faces) on 16 vCPUs, summing to 5.6 min.", "r²SCAN relaxation in a fixed cell, 6 runs (spin-polarised, cell with vacuum): from 1.8 min (12 atoms, 121 k-points, 5 steps) to 9.8 min (24 atoms, 33 k-points, 5 steps) on 16 vCPUs, summing to 35 min.", "r²SCAN single point, 9 runs (spin-polarised): from 1.7 min (24 atoms, 80 k-points, cell with vacuum) to 7.5 min (24 atoms, 64 k-points, cell with vacuum) on 16 vCPUs, summing to 35 min.", "Together these used 20 vCPU-hours.", "These runs were for 5 cuts of its faces together."]}}